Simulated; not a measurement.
{"material": "amorphous Sn₀.₆Nb₀.₄O₂.₂ on monolayer WS₂", "family": "amorphous insulators on monolayer channels", "design": {"channel": "WS2", "host": "Sn", "guest": "Nb", "share": 0.4, "nitrogen": 0}, "what": "band alignment of amorphous Sn₀.₆Nb₀.₄O₂.₂ and monolayer WS₂, as the mean of 16 stacks", "method": "A stack is periodic, with one perfect trigonal prismatic sheet of 12 formula units between the two faces of a film of the insulator. The film was melted and quenched alone by the learned potential PET-MAD, with every mass set to 25 u, and four hydrogens on each face, which extra anions balance (two H₂O in an oxide). Restraints kept it within 21 Å, the anions apart, and each hydrogen on an anion near its face. That potential, with D3's dispersion, laid the sheet on the film and set the stack's height. Then r²SCAN+rVV10 relaxed its atoms for up to about eight steps at Γ, and r²SCAN at one other k-point lined up the sheet and the film's middle by the potentials at their atoms. The insulator's edges are medians over 6 cells of the glass alone, which PET-MAD quenched and r²SCAN relaxed. They are from PBE0 with 1/ε∞ of exact exchange, in one snapshot of PET-MAD's zero-point and 300 K vibrations. The sheet is cut from the 2H crystal, as r²SCAN+rVV10 relaxes that. Its edges are the free sheet's in HSE06, each moved as spin–orbit coupling moves r²SCAN's. The code is our DFT code, but for the crystal, the spin–orbit shifts and the glass's ε∞, which are VASP's. The optical permittivity is from r²SCAN in VASP.", "check_against_measurements": {"summary": "This method failed its check, against 20 barriers for holes by photoemission on MoS₂ and WS₂ of one or more layers. A change of insulator was 1.31 eV off (root mean square), where 0.5 was allowed and predicting no change gives 1.28. The values were 1.0 eV off, and the worst, one each of TiO₂ and ZnO, 2.5 eV. Three changes of channel on silica were 0.95 eV off, against 0.57. Six conduction edges by internal photoemission were from 0.4 eV too low to 1.4 eV too high. These figures are from before hydrogen was tethered to the anions in the melt. The channel's gap, which the barrier for electrons subtracts, is unchecked, as are the density, the permittivity and the bonds.", "properties": {}}, "caveats": ["The barriers rest on the dipoles of the film's faces, which the potential and the assumed amount of hydrogen set, and the standard errors leave that out. The potential feels no long-range field, and nothing keeps a film unpolarised. So a stack's barriers are for the film's middle, between faces whose own can differ by 2 eV. An insulator that is grown on a sheet may meet it quite differently, and its screening of the sheet's gap isn't included.", "A stack has a gap if r²SCAN gives it over 0.3 eV at its one k-point. The others are averaged in, and the mean is unsound if they are the majority.", "By our own rule, a cell is partly crystallised if its cations' strongest Bragg peak is over half a perfect crystal's. Glassy ones have 0.15 to 0.4 of it, and some lie between.", "The hybrid's gaps of these glasses can miss those of real films by about 2 eV either way. Silica's is 9.9 eV against a measured 8.9 (Afanas'ev and Stesmans, 2000).", "The quick quench leaves defects in some films, such as molecules of water, or silicon with under four anions."], "percent_of_stacks_with_a_gap": 87.5, "channel_gap_ev": 2.09, "values": {"electron_barrier_ev": -0.591, "hole_barrier_ev": 2.825, "insulator_gap_ev": 4.324, "density_g_cm3": 4.943, "optical_permittivity": 3.848}, "standard_errors_of_sampling": {"electron_barrier_ev": 0.154, "hole_barrier_ev": 0.137, "insulator_gap_ev": 0.168, "density_g_cm3": 0.068, "optical_permittivity": 0.062}, "standard_deviation_between_stacks_ev": 0.461, "with_the_glass_edges_from": {"r2scan": {"electron_barrier_ev": -1.028, "hole_barrier_ev": 1.757}, "hse06": {"electron_barrier_ev": -0.766, "hole_barrier_ev": 2.537}, "dielectric_dependent_pbe0_at_rest": {"electron_barrier_ev": -0.384, "hole_barrier_ev": 3.008}}, "partly_crystallised_but_counted_with_the_rest": {"stacks": "0 of 16", "cells_of_the_glass": "0 of 6"}, "estimate_for_four_sheets": {"how": "No such stack was calculated. Four free sheets' edges are placed by the potentials at their outermost sheet's atoms, in the monolayer's line-up. They are from a 6×6 k-mesh, which can widen the gap by about 0.1 eV.", "electron_barrier_ev": -0.556, "hole_barrier_ev": 3.206, "channel_gap_ev": 1.674}, "definitions": "The barrier for holes is the channel's valence edge less the insulator's, and that for electrons is the insulator's conduction edge less the channel's. By our own rule, the glass's valence edge passes over one filled level for every 20 anions, which in oxides usually puts it 0.2 to 0.7 eV under the highest, and with nitrogen can put it further. Its conduction edge passes over up to as many empty levels that are spread over fewer than ten atoms.", "run_times": ["r²SCAN and HSE06 on the channel in our DFT code, 2 runs (3 to 12 atoms): 22 to 28 s each on 16 vCPUs (AMD EPYC, Intel Xeon).", "melt, quench and vibrations of the glass with PET-MAD, 6 runs (112 atoms): 1,135 to 2,497 s each on 4 vCPUs (AMD EPYC, Intel Xeon).", "r²SCAN relaxation of the glass in our DFT code, 6 runs (112 atoms): 429 to 969 s each on 16 vCPUs (AMD EPYC, Intel Xeon).", "levels of the glass in our DFT code, once with HSE06 and twice with dielectric-dependent PBE0, 6 runs (112 atoms): 413 to 642 s each on 16 vCPUs (AMD EPYC).", "melt and quench of the film with PET-MAD, 16 runs (124 atoms): 778 to 4,489 s each on 4 vCPUs (AMD EPYC, Intel Xeon).", "relaxation of the sheet on the film with PET-MAD and D3, 16 runs (160 atoms): 489 to 1,109 s each on 4 vCPUs (AMD EPYC).", "r²SCAN+rVV10 relaxation of the stack in our DFT code, 16 runs (160 atoms): 60 to 154 s each on 16 vCPUs (AMD EPYC, Intel Xeon)."]}